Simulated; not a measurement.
{"defect": "a dangling bond on Si, backed by two Si and one O", "passivant": "SH", "place": "0.6 Å into the Si from interface 2, the lower (001) face of Si under HfO₂", "stack": "HfO₂ on Si(001)", "series": ["one dangling bond's passivants (at H122, a dangling bond on Si, backed by two Si and one O) in a stack of HfO₂ on Si(001), by the passivant", "SH on the dangling bonds in a stack of HfO₂ on Si(001)"], "model": "The clean cell has 237 atoms and is 10.9 × 10.9 Å in the plane. It repeats 17 Å of Si and 14 Å of amorphous HfO₂, with no vacuum. The cell is a periodic stack of 17 Å of Si(001), at its own r²SCAN lattice in the plane, and 14 Å of amorphous HfO₂, of about 10.0 g/cm³. The channel's two faces have 24 Si–O and 4 Si–H bonds, and 2 Si–Si between their own atoms. The film has just enough oxygen to close every shell. The learned potentials NEP89 and PET-MAD melted the film and cooled it over about 160 ps, with restraints that kept the faces' chosen bonds, the layers and a small dipole, and kept it from crystallising. It was chosen from several such quenches for a clean gap and a weak field in the channel, in r²SCAN. r²SCAN made and undid 24 defects in it, to let it settle, and relaxed its atoms and its period. A real interface has many local structures, and this is only one model.", "method": "Plane-wave PAW DFT in our DFT code, with waves that fade out about a cutoff of 510 eV and end at 561, the one k-point (¼, ¼, ¼) and 0.01 eV of Gaussian smearing. The meta-GGA r²SCAN and the screened hybrid HSE06 each relaxed all the atoms, at a fixed lattice. The learned potential PET-MAD, which knows no charge, relaxed 11 starts of the bare defect and 54 with the passivant, and proposed their forms. Rough neutral single points, and then the relaxed states' orbitals, suggested which charges could be stable with the Fermi level between about -1.6 and 2.7 eV on HSE06's scale below. No charge past ±4 was tried, nor past ±2 in a cell that differs from the clean one only by an O atom or an added H. r²SCAN relaxed the likeliest forms, and any that were built by rule, with the charge +1, 0 or −1 when bare and 0 with the passivant. In each charge that the passivated one held, it also relaxed any new form among the lowest two that another learned potential found from those forms and 32 or more distortions. For the passivated defect that search had two rounds, whose starts and forms are counted together, repeats included. The second had more and other distortions, and handed up to twice as many forms to r²SCAN. HSE06 relaxed the lowest of them, and further starts. Each charge's lowest state was then solved again with a free spin and a search for lower electronic states. A charge counts only if it stays at the defect, and its periodic images are removed by this study's own solution of Komsa and Pasquarello's model for layered dielectrics. The single points are only of the charges that HSE06 holds. So small a cell can't show a shallow level. A layer's band edges are calculated apart, in the same functional on a k-mesh, and lined up by the potential at its inner atoms. They are the bulk material's, and lack a thin layer's confinement, though a monolayer's are those of the lone sheet. A crystal's have r²SCAN's shift from spin–orbit coupling, which nothing else has, and a glass's lie in the tails of its bands. No energy has vibrations or temperature.", "known_errors": "Against 10 measured activation energies of H₂'s reaction with dangling bonds and of the H's loss, with zero-point terms, HSE06 was 0.35 eV off on average (16% of their size). That missed our marks, but beat predicting no change between like cases. The others' mean misses were: HISS 0.36 eV (17%), r²SCAN 0.39 eV (18%). At the Si and Ge of a channel, its barriers counted from H₂ in the gas were on average 0.33 eV too low (21%), and its energies to free an H atom 0.48 eV too high (18%). Some of the measured barriers count from H₂ dissolved in the oxide, which could move that first error by 0.1 eV (6%) either way. Those are all in Si, SiGe, SiC or SiO₂, and no other material's, passivant's or step's energy was checked. r²SCAN's anharmonic X–H stretches were on average 2.6% from 12 measured ones, some of them on free surfaces. That failed our check, as it did no better between like cases than predicting no change. Against 10 measured levels of dangling bonds at Si and SiC under SiO₂, HSE06 was 0.58 eV off on average (28% of the gap). That failed our check, as it did no better between like cases than predicting no change. On Si its +1/0 levels were on average 0.31 eV too low (28%), and its 0/−1 levels 0.13 eV too high (12%). On SiC those of a C adatom over a second-layer C, which may not be the measured centre, were 2.01 eV too high (62%). Against 46 measured levels of main-group defects in bulk crystals, placed in the middle of such stacks' channels, HSE06 gave a value for 43, and was 0.13 eV off on average (7% of the gap). That missed our marks, but beat predicting no change between like cases. Against 24 measured levels of transition metals placed likewise, HSE06 was 0.18 eV off on average (13% of the gap). That passed our check. Against 9 measured levels in insulators, which are less surely assigned, HSE06 gave a value for 7, and was 0.54 eV off on average (8% of the insulator's calculated gap), mostly too low. That missed our marks, but beat predicting no change between like cases. Against 36 measured valence offsets at insulators, HSE06 was 0.73 eV off on average (36% of their size), mostly too low. That missed our marks, but beat predicting no change between like cases. HSE06's isotropic hyperfine couplings were a median of 22% from 9 measured ones. That missed our marks, but beat predicting no change between like cases. This stack's HSE06 barrier for holes from Si into amorphous HfO₂, as a mean over its interfaces, is 0.20 eV (8%) under the median of 6 laboratories' measurements, which span 0.6 eV. This stack's HSE06 barrier for electrons from the valence edge of Si into amorphous HfO₂, as a mean over its interfaces, is 0.07 eV (2%) under one laboratory's measurement. A 4×4 k-mesh moved r²SCAN's formation energies of seven defects by up to 0.03 eV (about 1%) in a stack on Si that is 12 Å wide, and a Si vacancy's by 0.18 eV (about 5%) in one of 11 Å. The search for forms had one round unless the method says two, and it can miss a lower one, above all in a glass. After one round, a harder search put some charge over 0.1 eV lower in r²SCAN in 18 of 70 random defects, by 0.55 eV on average (19% of those formation energies) and up to 1.3. After two, a third round did so in 8 of 50 others, by 0.47 eV on average (23% of those formation energies) and up to 1.0. A state with fewer than two unpaired electrons had our DFT code's light search for lower electronic states, and its standard one lowered none of 180 such states. In 139 defects, VASP's r²SCAN levels on the same structures differed by 0.02 eV on average (0.8% of the first layer's HSE06 gap). In 73 cases drawn at random, a wider search from another seed found a passivated form over 0.1 eV lower in r²SCAN for 21, by up to 3.44 eV (74% of its binding energy). In 69 cases, VASP's r²SCAN binding energy on the same structures differed by 0.03 eV on average (0.5%).", "notes": ["The stack was built round an H atom at this site, so a larger passivant may have less room than one that was there as the insulator grew.", "In each charge the search preferred forms in which the passivant stays as a cap on that atom. One with other bonds can be lower.", "In HSE06 the passivant isn't only a cap, as it also bonds to other atoms: in charge 0, Hf179. Such a charge's energies aren't those of one bond.", "With the passivant: No other charge was run, as no form had an orbital at the defect that could take one in that range. This cell can't show a shallow level.", "With the passivant: The defect may have further levels in its own layer's wider gap, since a charge whose orbital lies in the bands of Si can't be kept on it here."], "conventions": "Edges, levels and orbitals count from each functional's own valence edge of Si, where that layer comes nearest to the bare defect. A built-in field makes that edge vary with depth, which moves any energy that changes the charge. A binding energy is what it takes to remove the passivant, and a reaction energy is negative where passivation gives energy off. A solid element has its r²SCAN structure, a dense k-mesh, and no spin unless it's Cr, Mn, Fe, Co or Ni. An energy at an edge or at mid-gap has the Fermi level there in Si, and each defect in its lowest held charge. Atoms keep their numbers in the clean stack, added ones follow those, and z runs across the layers. Each near atom is at its periodic image nearest the defect, so a bond may cross the cell's edge. An IAO charge is an atom's charge in our DFT code's intrinsic atomic orbitals.", "band_edges_eV": {"HSE06": {"Si": {"valence": 0.0, "conduction": 1.13}, "amorphous HfO₂": {"valence": -2.86, "conduction": 2.69}}, "HISS": {"Si": {"valence": 0.0, "conduction": 1.41}, "amorphous HfO₂": {"valence": -3.22, "conduction": 3.13}}, "TASK": {"Si": {"valence": 0.0, "conduction": 1.0}, "amorphous HfO₂": {"valence": -2.6, "conduction": 2.71}}, "r²SCAN": {"Si": {"valence": 0.0, "conduction": 0.76}, "amorphous HfO₂": {"valence": -2.34, "conduction": 2.11}}, "G₀W₀ from HSE06, in the bulk crystal, on HSE06's scale, with no like correction to the defect's levels": {"known_error": "G₀W₀'s edges aren't shown to be better than the hybrids'. It has no vertex terms or vibrations, its gap of Si is 1.41 eV, or 26% over the 1.12 measured at room temperature, and a start from r²SCAN made seven crystals' gaps 6 to 15% narrower.", "Si": {"valence": -0.55, "conduction": 0.86}}}, "binding_energy_eV": {"against a free SH radical": {"with both in charge 0": {"HSE06": 3.2, "HISS": 3.32, "r²SCAN": 3.33}, "at the valence edge": {"HSE06": 2.88, "HISS": 2.85, "r²SCAN": 3.33}, "at mid-gap": {"HSE06": 3.2, "HISS": 3.32, "r²SCAN": 3.33}, "at the conduction edge": {"HSE06": 3.08, "HISS": 3.25, "r²SCAN": 3.32}}}, "reaction_energy_at_mid-gap_eV": {"exchanging atoms with orthorhombic S₈ and H₂ molecules": {"HSE06": -1.86, "HISS": -2.08, "r²SCAN": -1.89}, "from H₂S, giving off 1/2 H₂": {"HSE06": -1.43, "HISS": -1.58, "r²SCAN": -1.61}}, "effect on the gap of Si": {"bare, it has a deep level in the gap; with the passivant, it is neutral across the gap": ["HSE06", "HISS", "r²SCAN"]}, "lowest_held_charges_as_the_Fermi_level_rises_through_that_gap": {"bare": {"HSE06": ["+1", "0", "−1"], "HISS": ["+1", "0", "−1"], "TASK": ["0", "−1"], "r²SCAN": ["+1", "0", "−1"]}, "passivated": {"HSE06": ["0"], "HISS": ["0"], "r²SCAN": ["0"]}}, "charge_transition_levels_eV": {"bare": {"+1/0": {"HSE06": 0.32, "HISS": 0.46, "TASK": -0.09, "r²SCAN": 0.01}, "0/−1": {"HSE06": 1.0, "HISS": 1.34, "TASK": 0.87, "r²SCAN": 0.75}}, "passivated": "No deep level was found."}, "agreement_of_the_functionals": {"spread_of_the_binding_energy_at_mid-gap": "0.13 eV, or 4% of HSE06's binding energy", "all_give_the_reaction_with_the_elements_one_sign": true, "all_give_one_effect_on_the_gap": true}, "bare_at_mid-gap_in_HSE06": [{"charge": "0", "net_spin_moment_mu_B": 1, "atoms": [{"atom": "Si4", "bonds_angstrom": {"O117": 1.636, "Si11": 2.323, "Si12": 2.33}, "bond_angles_degrees": [101.0, 104.2, 115.9], "iao_charge": 0.52, "iao_charge_in_the_clean_stack": 0.69}], "largest_move_of_a_host_atom_angstrom": {"within 5 Å": 0.06, "beyond": 0.01}, "hirshfeld_spins": {"Si4": 0.55}, "hyperfine_couplings_MHz": [{"atom": "Si4", "isotope": "Si-29", "isotropic": -408.9, "principal_values": [-537.4, -345.9, -343.3]}, {"atom": "Si12", "isotope": "Si-29", "isotropic": -38.5, "principal_values": [-53.7, -31.8, -29.9]}, {"atom": "Si11", "isotope": "Si-29", "isotropic": -38.4, "principal_values": [-53.7, -31.7, -29.9]}, {"atom": "O117", "isotope": "O-17", "isotropic": -21.1, "principal_values": [-36.6, -13.8, -13.1]}], "localised_orbitals": [{"eV": -0.18, "spin": "up", "filling": 1.0, "share_on_the_near_atoms": 0.75, "largest_shares": {"Si4": 0.38, "Si11": 0.08, "Si12": 0.07}}, {"eV": 1.48, "spin": "down", "filling": 0.0, "share_on_the_near_atoms": 0.54, "largest_shares": {"Si4": 0.26, "Si12": 0.06, "Si11": 0.05}}], "included_correction_for_periodic_images_eV": 0.0}], "passivated_in_HSE06": [{"charge": "0", "net_spin_moment_mu_B": 0, "atoms": [{"atom": "S238", "bonds_angstrom": {"H239": 1.356, "Si4": 2.127, "Hf179": 3.183}, "bond_angles_degrees": [78.2, 99.0, 118.7], "iao_charge": -0.28}, {"atom": "H239", "bonds_angstrom": {"S238": 1.356}, "iao_charge": 0.14}, {"atom": "Si4", "bonds_angstrom": {"O117": 1.631, "S238": 2.127, "Si11": 2.307, "Si12": 2.308}, "bond_angles_degrees": [100.5, 104.4, 107.5, 107.5, 116.0, 121.7], "iao_charge": 0.74, "iao_charge_in_the_clean_stack": 0.69}, {"atom": "O123", "bonds_angstrom": {"Si5": 1.638, "Hf169": 2.069}, "bond_angles_degrees": [136.5], "iao_charge": -0.87, "iao_charge_in_the_clean_stack": -0.88}, {"atom": "Hf211", "bonds_angstrom": {"O184": 1.994, "O181": 2.004, "O175": 2.048, "O131": 2.058, "O202": 2.074}, "iao_charge": 1.55, "iao_charge_in_the_clean_stack": 1.56}], "new_bonds_angstrom": {"Si4–S238": 2.13, "Hf179–S238": 3.18, "S238–H239": 1.36}, "broken_bonds_angstrom": {"O123–Hf211": 2.94}, "largest_move_of_a_host_atom_angstrom": {"within 5 Å": 0.32, "beyond": 0.16}, "included_correction_for_periodic_images_eV": 0.0, "near_atoms_angstrom": {"S238": [0.05, -0.72, -0.28], "H239": [0.94, 0.17, -0.78], "Si4": [-0.99, 0.56, 1.06], "O117": [-2.01, 1.63, 0.37], "Si12": [0.58, 1.86, 2.13], "O181": [1.48, 1.41, -2.1], "O202": [-1.35, 1.17, -2.56], "Si11": [-2.28, -0.98, 2.2], "Hf179": [-0.73, -0.67, -3.37], "O125": [2.47, -2.46, -0.69], "O197": [0.64, -2.06, -2.89], "O134": [-1.87, -1.98, -2.38], "O116": [3.16, 1.89, 0.27], "Si5": [2.08, 3.07, 0.72], "Si7": [2.47, -2.79, 0.9], "Hf211": [0.08, 2.65, -2.82], "O123": [1.65, 3.86, -0.65], "Si1": [-3.21, 2.74, 0.58], "Hf153": [3.45, 1.26, -2.32], "O204": [3.04, -0.5, -3.33], "O126": [4.49, 0.21, -0.92], "Si18": [-0.84, 3.22, 3.41], "O175": [-1.59, 3.83, -2.95], "O184": [0.06, 2.23, -4.77], "O131": [1.48, 3.96, -3.56], "Hf169": [2.63, 4.8, -2.21]}}], "hydrogen's_vibrations_in_r²SCAN": {"charge": "0", "stretches_with_only_that_bond's_atoms_moving_per_cm": [{"bond": "S238–H239", "length_angstrom": 1.357, "with_H": {"harmonic": 2489, "anharmonic_fundamental": 2338}, "with_D": {"harmonic": 1787, "anharmonic_fundamental": 1710}}]}, "higher_forms_with_the_passivant": {"charge 0": {"r²SCAN": [{"eV_higher": 0.12, "net_spin_moment_mu_B": 0, "new_bonds_angstrom": {"Si4–S238": 2.15, "Hf179–S238": 3.05, "S238–H239": 1.35}}]}}, "run_times": ["r²SCAN relaxation in our DFT code, 7 runs (236 to 237 atoms): 120 to 297 s each on 16 vCPUs (AMD EPYC).", "search of the defect's forms with the learned potential PET-MAD, 3 runs (236 to 238 atoms): 156 to 245 s each on 16 vCPUs (AMD EPYC, Intel Xeon).", "r²SCAN single point with a search for lower states in our DFT code, 4 runs (236 to 237 atoms): 227 to 623 s each on 16 vCPUs (AMD EPYC).", "r²SCAN rough single points on the proposed forms in our DFT code, 5 runs (236 to 238 atoms): 83 to 243 s each on 16 vCPUs (AMD EPYC, AMD EPYC 9755, Intel Xeon).", "HSE06 relaxation in our DFT code (237 atoms): 712 s on 16 vCPUs (AMD EPYC).", "HSE06 single point with a search for lower states in our DFT code, 4 runs (236 to 237 atoms): 1,135 to 1,194 s each on 32 vCPUs (AMD EPYC).", "HSE06 relaxation in our DFT code, 3 runs (236 atoms): 22 to 42 s each on one H200.", "HISS single point with a search for lower states in our DFT code, 2 runs (236 atoms): 89 to 90 s each on one H200.", "HISS single point with a search for lower states in our DFT code (237 atoms): 1,365 s on 32 vCPUs (AMD EPYC).", "HISS single point with a search for lower states in our DFT code, 2 runs (236 to 238 atoms): 85 to 110 s each on one H100.", "TASK single point with a search for lower states in our DFT code, 4 runs (236 to 237 atoms): 240 to 527 s each on 16 vCPUs (AMD EPYC).", "r²SCAN relaxation in our DFT code, 7 runs (238 atoms): 14 to 27 s each on one H100.", "relaxations with a learned potential, and not DFT, 2 runs (238 atoms): 5 to 9 s each on one shared H100.", "r²SCAN single point with a search for lower states in our DFT code (238 atoms): 17 s on one H100.", "HSE06 relaxation in our DFT code (238 atoms): 27 s on one H100.", "HSE06 single point with a search for lower states in our DFT code (238 atoms): 62 s on one H100.", "r²SCAN displacements of hydrogen in our DFT code (238 atoms): 507 s on 16 vCPUs (AMD EPYC 9755)."]}